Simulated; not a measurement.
{"material": "amorphous Al₀.₆Mg₀.₄O₁.₃ on SiGe", "family": "amorphous insulators on silicon, germanium and other cubic channels", "design": {"channel": "SiGe", "host": "Al", "guest": "Mg", "share": 0.4, "nitrogen": 0}, "what": "one periodic stack of amorphous Al₀.₆Mg₀.₄O₁.₃ and SiGe(001), with two interfaces", "formula": "Al38Mg25Ge44O98Si44", "method": "A stack is periodic, with two abrupt interfaces on SiGe(001), and has no native oxide, interlayer, hydrogen or fixed charge. The insulator has just enough extra anions to take the electrons of the faces' cut bonds. The channel is an unstrained, ordered cell of eight atoms, and not a random alloy. The insulator was melted and quenched between the faces by the learned potential PET-MAD, with every mass set to 25 u, under restraints that keep the channel whole, its back bonds free of anions, the anions apart and the film unpolarised. Then r²SCAN relaxed it for up to about eight steps at one k-point, with the channel's inner planes held, and lined up the two sides by the potentials at their atoms. The insulator's edges are medians over 6 cells of the glass alone, which PET-MAD quenched and r²SCAN relaxed. They are from PBE0 with 1/ε∞ of exact exchange, in one snapshot of PET-MAD's zero-point and 300 K vibrations. The channel's edges are HSE06's at r²SCAN's lattice, with the valence edge raised as spin–orbit coupling raises r²SCAN's. The code is our DFT code, but for the channel's lattice and spin–orbit shift and the glass's ε∞, which are VASP's.", "check_against_measurements": {"summary": "This method failed its check, against internal photoemission from one group on 12 channels and photoemission from seven groups on silicon. Between channels, a change in the insulator's conduction edge over the channel's valence edge was 0.68 eV off (root mean square), where 0.5 was allowed and predicting no change gives 0.70. A change of insulator was 0.69 eV off for electrons, against 0.64, and 0.87 for holes, against 0.92. Without silica, both were about twice as far off as predicting no change. Against internal photoemission, the conduction edges of insulators other than silica lay 0.5 eV too low on silicon, on average, and 0.5 eV too high on germanium. Barriers for holes were 0.7 eV too high on average, and Al₂O₃'s and HfO₂'s on silicon 0.9 to 2.3 eV too high. Nine of the alloy channels weren't compared, SiGe among them. The channel's gap, which the barrier for electrons subtracts, is unchecked, as are the density, the permittivity and the bonds.", "properties": {}}, "caveats": ["The potential feels no long-range field, and it sets where the ions near the interface end up, and so the interface's dipole. Melting eight pairs again in r²SCAN moved their mean barriers by up to 0.7 eV, and the standard errors leave that out.", "A stack has a gap if r²SCAN gives it over 0.3 eV at its one k-point. The others are averaged in, and the mean is unsound if they are the majority.", "By our own rule, a cell is partly crystallised if its cations' strongest Bragg peak is over half a perfect crystal's. Glassy ones have 0.15 to 0.4 of it, and some lie between.", "The hybrid's gaps of these glasses can miss those of real films by about 2 eV either way. Silica's is 9.9 eV against a measured 8.9 (Afanas'ev and Stesmans, 2000)."], "this_stack": {"electron_barrier_ev": 1.66, "hole_barrier_ev": 4.311, "r2scan_gap_at_one_k_point_ev": 1.129}, "mean_of_all_stacks": {"electron_barrier_ev": 2.269, "hole_barrier_ev": 3.703, "percent_with_a_gap": 90.0}, "partly_crystallised": false, "strongest_bragg_peak_of_the_cations": 0.178, "mean_atom_of_the_channel_faces": {"bonds_to_insulator_anions": 2.0, "bonds_to_insulator_cations": 0.125, "bonds_along_the_face": 0.0, "share_with_under_four_bonds": 0.0}, "largest_force_left_ev_angstrom": 0.128, "quench_ps": 14.1, "structure_from_learned_potential": {"lattice_angstrom": [[11.106, 0.0, 0.0], [0.0, 11.106, 0.0], [0.0, 0.0, 32.395]], "sites_fractional": [["Si", 0.0255, 0.0176, 0.4313], ["Ge", 0.2263, 0.2365, 0.4273], ["Si", 0.0367, 0.5189, 0.4344], ["Ge", 0.2392, 0.7419, 0.4254], ["Si", 0.5259, 0.0311, 0.4333], ["Ge", 0.7459, 0.2421, 0.4202], ["Si", 0.5197, 0.5348, 0.4313], ["Ge", 0.7459, 0.7381, 0.4336], ["Si", 0.1211, 0.3819, 0.3853], ["Ge", 0.3847, 0.1288, 0.3881], ["Si", 0.1201, 0.881, 0.3852], ["Ge", 0.385, 0.6286, 0.3844], ["Si", 0.6162, 0.3865, 0.3872], ["Ge", 0.8928, 0.1205, 0.384], ["Si", 0.6279, 0.8827, 0.3906], ["Ge", 0.8914, 0.6261, 0.3909], ["Si", 0.0052, 0.2551, 0.342], ["Ge", 0.2531, 0.0033, 0.3441], ["Si", 0.003, 0.7512, 0.3437], ["Ge", 0.2513, 0.5027, 0.343], ["Si", 0.5036, 0.2544, 0.3437], ["Ge", 0.7498, 0.0006, 0.3439], ["Si", 0.5085, 0.7585, 0.344], ["Ge", 0.7532, 0.5057, 0.3456], ["Si", 0.1223, 0.125, 0.3], ["Ge", 0.3778, 0.375, 0.3], ["Si", 0.1223, 0.625, 0.3], ["Ge", 0.3778, 0.875, 0.3], ["Si", 0.6223, 0.125, 0.3], ["Ge", 0.8778, 0.375, 0.3], ["Si", 0.6223, 0.625, 0.3], ["Ge", 0.8778, 0.875, 0.3], ["Si", 0.0027, 0.0, 0.2571], ["Ge", 0.2472, 0.25, 0.2571], ["Si", 0.0027, 0.5, 0.2571], ["Ge", 0.2472, 0.75, 0.2571], ["Si", 0.5027, 0.0, 0.2571], ["Ge", 0.7472, 0.25, 0.2571], ["Si", 0.5027, 0.5, 0.2571], ["Ge", 0.7472, 0.75, 0.2571], ["Si", 0.1223, 0.375, 0.2143], ["Ge", 0.3778, 0.125, 0.2143], ["Si", 0.1223, 0.875, 0.2143], ["Ge", 0.3778, 0.625, 0.2143], ["Si", 0.6223, 0.375, 0.2143], ["Ge", 0.8778, 0.125, 0.2143], ["Si", 0.6223, 0.875, 0.2143], ["Ge", 0.8778, 0.625, 0.2143], ["Si", 0.0027, 0.25, 0.1714], ["Ge", 0.2472, 0.0, 0.1714], ["Si", 0.0027, 0.75, 0.1714], ["Ge", 0.2472, 0.5, 0.1714], ["Si", 0.5027, 0.25, 0.1714], ["Ge", 0.7472, 0.0, 0.1714], ["Si", 0.5027, 0.75, 0.1714], ["Ge", 0.7472, 0.5, 0.1714], ["Si", 0.1223, 0.125, 0.1286], ["Ge", 0.3778, 0.375, 0.1286], ["Si", 0.1223, 0.625, 0.1286], ["Ge", 0.3778, 0.875, 0.1286], ["Si", 0.6223, 0.125, 0.1286], ["Ge", 0.8778, 0.375, 0.1286], ["Si", 0.6223, 0.625, 0.1286], ["Ge", 0.8778, 0.875, 0.1286], ["Si", 0.0078, 0.9968, 0.0855], ["Ge", 0.2423, 0.2519, 0.0868], ["Si", 0.9976, 0.5071, 0.084], ["Ge", 0.2485, 0.7438, 0.0847], ["Si", 0.5037, 0.0029, 0.0868], ["Ge", 0.7484, 0.2452, 0.0856], ["Si", 0.509, 0.4975, 0.0853], ["Ge", 0.7464, 0.7463, 0.0834], ["Si", 0.1261, 0.3858, 0.0445], ["Ge", 0.3713, 0.1224, 0.0467], ["Si", 0.1123, 0.859, 0.0412], ["Ge", 0.3944, 0.6299, 0.0433], ["Si", 0.6158, 0.3601, 0.0415], ["Ge", 0.8889, 0.1285, 0.0446], ["Si", 0.6208, 0.8798, 0.0436], ["Ge", 0.8703, 0.6222, 0.0351], ["Si", 0.9998, 0.2697, 0.0034], ["Ge", 0.2661, 0.9702, 0.0064], ["Si", 0.9705, 0.7705, 0.992], ["Ge", 0.2766, 0.491, 0.003], ["Si", 0.4621, 0.2609, 0.0012], ["Ge", 0.7704, 0.9888, 0.0037], ["Si", 0.4892, 0.7767, 0.9992], ["Ge", 0.7558, 0.4554, 0.9936], ["O", 0.1272, 0.1163, 0.4465], ["O", 0.1371, 0.5749, 0.6056], ["O", 0.0127, 0.0354, 0.9081], ["Al", 0.7127, 0.98, 0.7773], ["Mg", 0.3324, 0.673, 0.7512], ["O", 0.176, 0.7254, 0.7711], ["O", 0.8729, 0.4932, 0.672], ["O", 0.7555, 0.3051, 0.7241], ["Al", 0.9038, 0.3473, 0.5054], ["O", 0.46, 0.9914, 0.6771], ["Al", 0.8831, 0.3608, 0.7008], ["Mg", 0.2092, 0.1587, 0.7297], ["O", 0.7305, 0.8406, 0.5626], ["O", 0.3789, 0.6861, 0.8882], ["Mg", 0.1639, 0.7131, 0.6519], ["O", 0.5922, 0.0049, 0.6017], ["Al", 0.4521, 0.2096, 0.7834], ["Mg", 0.3334, 0.948, 0.5091], ["O", 0.4746, 0.9741, 0.893], ["Al", 0.8544, 0.0719, 0.9167], ["O", 0.9271, 0.2257, 0.6763], ["O", 0.9994, 0.3728, 0.8971], ["O", 0.4078, 0.1809, 0.6117], ["Al", 0.5192, 0.095, 0.6386], ["O", 0.602, 0.5482, 0.6592], ["O", 0.5978, 0.5214, 0.8623], ["O", 0.5546, 0.2115, 0.8741], ["O", 0.402, 0.528, 0.6176], ["Mg", 0.835, 0.9201, 0.5082], ["Mg", 0.9464, 0.8746, 0.6675], ["O", 0.2983, 0.6027, 0.5368], ["O", 0.7474, 0.6427, 0.7239], ["O", 0.6298, 0.6251, 0.4399], ["O", 0.6217, 0.9953, 0.8237], ["O", 0.0213, 0.7254, 0.5407], ["Mg", 0.0979, 0.2094, 0.6587], ["Al", 0.089, 0.7961, 0.7329], ["Al", 0.98, 0.9347, 0.8642], ["O", 0.1713, 0.3202, 0.701], ["Al", 0.3007, 0.9536, 0.6727], ["Mg", 0.6315, 0.8987, 0.6804], ["O", 0.4271, 0.6067, 0.8026], ["Mg", 0.3376, 0.302, 0.8594], ["Al", 0.5149, 0.4303, 0.6351], ["O", 0.7202, 0.4059, 0.9415], ["Al", 0.803, 0.1345, 0.6547], ["O", 0.2541, 0.3071, 0.4751], ["O", 0.4484, 0.5209, 0.4742], ["O", 0.7717, 0.3504, 0.809], ["O", 0.2908, 0.3731, 0.5561], ["O", 0.7427, 0.063, 0.9558], ["O", 0.8769, 0.8807, 0.9833], ["O", 0.0399, 0.8044, 0.616], ["O", 0.2403, 0.1669, 0.8906], ["Mg", 0.76, 0.0134, 0.58], ["O", 0.1422, 0.6156, 0.452], ["Al", 0.8686, 0.3552, 0.9231], ["O", 0.8279, 0.0954, 0.7734], ["O", 0.6312, 0.3907, 0.6021], ["O", 0.0838, 0.1802, 0.77], ["Mg", 0.1585, 0.1526, 0.8311], ["O", 0.3493, 0.4646, 0.8794], ["Mg", 0.0515, 0.6811, 0.8106], ["O", 0.0388, 0.016, 0.8231], ["O", 0.3694, 0.3655, 0.987], ["Mg", 0.1762, 0.7091, 0.5112], ["O", 0.3813, 0.8712, 0.9868], ["Mg", 0.7577, 0.5163, 0.6264], ["Al", 0.2725, 0.1047, 0.5959], ["Mg", 0.4701, 0.6515, 0.5229], ["O", 0.0141, 0.7096, 0.6894], ["O", 0.9865, 0.4436, 0.4728], ["Al", 0.4654, 0.6685, 0.6493], ["Al", 0.1354, 0.1197, 0.9285], ["O", 0.8514, 0.1507, 0.6027], ["O", 0.2053, 0.0784, 0.6789], ["O", 0.7928, 0.2704, 0.4731], ["Al", 0.7483, 0.2364, 0.7717], ["O", 0.0053, 0.4999, 0.816], ["Al", 0.0825, 0.4361, 0.8589], ["Al", 0.7134, 0.8882, 0.8509], ["O", 0.8997, 0.3609, 0.9808], ["O", 0.7416, 0.0649, 0.5228], ["O", 0.6443, 0.1689, 0.6636], ["Mg", 0.3085, 0.455, 0.4998], ["Al", 0.3261, 0.8304, 0.5876], ["Al", 0.7209, 0.6223, 0.8614], ["O", 0.5549, 0.7338, 0.9588], ["Mg", 0.7658, 0.673, 0.5416], ["O", 0.7687, 0.6123, 0.8069], ["O", 0.6281, 0.1395, 0.4464], ["O", 0.2357, 0.5612, 0.9577], ["O", 0.1747, 0.3348, 0.8294], ["Al", 0.4439, 0.4718, 0.7758], ["O", 0.3006, 0.1118, 0.5413], ["Al", 0.6757, 0.1838, 0.5001], ["Mg", 0.4284, 0.2437, 0.5546], ["O", 0.9545, 0.95, 0.4658], ["Al", 0.2706, 0.5795, 0.9065], ["O", 0.8054, 0.4173, 0.5377], ["O", 0.852, 0.596, 0.8899], ["Al", 0.6539, 0.4203, 0.5487], ["Mg", 0.1819, 0.2435, 0.5267], ["Al", 0.9799, 0.1414, 0.5716], ["Al", 0.9874, 0.0499, 0.772], ["Al", 0.3229, 0.3605, 0.7084], ["Mg", 0.4997, 0.8019, 0.9067], ["Al", 0.6018, 0.5824, 0.7127], ["O", 0.6135, 0.5738, 0.5425], ["O", 0.6865, 0.872, 0.7392], ["O", 0.5741, 0.7788, 0.635], ["O", 0.063, 0.2038, 0.9656], ["O", 0.7791, 0.7629, 0.4854], ["Al", 0.7829, 0.7423, 0.768], ["Mg", 0.3838, 0.0844, 0.9269], ["Al", 0.8587, 0.4815, 0.7951], ["O", 0.5672, 0.4566, 0.7429], ["Mg", 0.1034, 0.3728, 0.7706], ["O", 0.4491, 0.351, 0.6755], ["Al", 0.9909, 0.6657, 0.8986], ["O", 0.8549, 0.6152, 0.5919], ["Mg", 0.6454, 0.2149, 0.9281], ["O", 0.2948, 0.9608, 0.6164], ["O", 0.1251, 0.5811, 0.8813], ["O", 0.5794, 0.287, 0.5257], ["Al", 0.5072, 0.0708, 0.8526], ["O", 0.3281, 0.7348, 0.6298], ["O", 0.0151, 0.7186, 0.9488], ["O", 0.9671, 0.9873, 0.5559], ["O", 0.8122, 0.218, 0.9041], ["O", 0.6462, 0.7621, 0.8705], ["O", 0.4566, 0.8169, 0.5562], ["O", 0.3651, 0.2328, 0.7402], ["O", 0.94, 0.7041, 0.76], ["O", 0.8244, 0.961, 0.8791], ["O", 0.6, 0.177, 0.7669], ["Mg", 0.617, 0.355, 0.8442], ["O", 0.4996, 0.1854, 0.9605], ["Al", 0.0032, 0.6524, 0.5899], ["O", 0.2207, 0.8304, 0.6972], ["O", 0.0034, 0.2452, 0.5305], ["O", 0.7967, 0.8617, 0.8055], ["Al", 0.5899, 0.8516, 0.5866], ["O", 0.4596, 0.3498, 0.8104], ["O", 0.0084, 0.7818, 0.861], ["Al", 0.4475, 0.5755, 0.856], ["O", 0.466, 0.6717, 0.7063], ["O", 0.8034, 0.9737, 0.6608], ["Al", 0.0589, 0.8653, 0.5653], ["O", 0.466, 0.9932, 0.4751], ["O", 0.938, 0.4523, 0.7444], ["O", 0.2392, 0.0326, 0.9567], ["Mg", 0.5861, 0.281, 0.709], ["Al", 0.2745, 0.5173, 0.5834], ["O", 0.3834, 0.1205, 0.8208], ["O", 0.2827, 0.8015, 0.4734], ["O", 0.313, 0.4809, 0.7439], ["O", 0.2132, 0.8594, 0.5498], ["O", 0.011, 0.9379, 0.7338], ["Al", 0.9084, 0.6029, 0.713], ["O", 0.1217, 0.1629, 0.5993]]}, "structure_after_r2scan": {"lattice_angstrom": [[11.106, 0.0, 0.0], [0.0, 11.106, 0.0], [0.0, 0.0, 32.395]], "sites_fractional": [["Si", 0.0233, 0.0116, 0.4291], ["Ge", 0.2233, 0.23, 0.4257], ["Si", 0.0309, 0.5112, 0.4334], ["Ge", 0.2323, 0.7359, 0.4236], ["Si", 0.5187, 0.0262, 0.4322], ["Ge", 0.7405, 0.2371, 0.4188], ["Si", 0.5165, 0.5304, 0.4302], ["Ge", 0.7403, 0.7337, 0.4329], ["Si", 0.1186, 0.3758, 0.385], ["Ge", 0.3813, 0.126, 0.387], ["Si", 0.117, 0.8751, 0.3836], ["Ge", 0.3816, 0.626, 0.384], ["Si", 0.6138, 0.3821, 0.3868], ["Ge", 0.8888, 0.1191, 0.3837], ["Si", 0.6246, 0.8788, 0.391], ["Ge", 0.8867, 0.6236, 0.3909], ["Si", 0.0017, 0.2525, 0.3414], ["Ge", 0.2501, 0.9997, 0.3432], ["Si", 0.9989, 0.7473, 0.3428], ["Ge", 0.2484, 0.499, 0.3427], ["Si", 0.5009, 0.2518, 0.3429], ["Ge", 0.7469, 0.9973, 0.3437], ["Si", 0.506, 0.7564, 0.3437], ["Ge", 0.7509, 0.5026, 0.345], ["Si", 0.1223, 0.125, 0.3], ["Ge", 0.3778, 0.375, 0.3], ["Si", 0.1223, 0.625, 0.3], ["Ge", 0.3778, 0.875, 0.3], ["Si", 0.6223, 0.125, 0.3], ["Ge", 0.8778, 0.375, 0.3], ["Si", 0.6223, 0.625, 0.3], ["Ge", 0.8778, 0.875, 0.3], ["Si", 0.0027, 0.0, 0.2571], ["Ge", 0.2472, 0.25, 0.2571], ["Si", 0.0027, 0.5, 0.2571], ["Ge", 0.2472, 0.75, 0.2571], ["Si", 0.5027, 0.0, 0.2571], ["Ge", 0.7472, 0.25, 0.2571], ["Si", 0.5027, 0.5, 0.2571], ["Ge", 0.7472, 0.75, 0.2571], ["Si", 0.1223, 0.375, 0.2143], ["Ge", 0.3778, 0.125, 0.2143], ["Si", 0.1223, 0.875, 0.2143], ["Ge", 0.3778, 0.625, 0.2143], ["Si", 0.6223, 0.375, 0.2143], ["Ge", 0.8778, 0.125, 0.2143], ["Si", 0.6223, 0.875, 0.2143], ["Ge", 0.8778, 0.625, 0.2143], ["Si", 0.0027, 0.25, 0.1714], ["Ge", 0.2472, 0.0, 0.1714], ["Si", 0.0027, 0.75, 0.1714], ["Ge", 0.2472, 0.5, 0.1714], ["Si", 0.5027, 0.25, 0.1714], ["Ge", 0.7472, 0.0, 0.1714], ["Si", 0.5027, 0.75, 0.1714], ["Ge", 0.7472, 0.5, 0.1714], ["Si", 0.1223, 0.125, 0.1286], ["Ge", 0.3778, 0.375, 0.1286], ["Si", 0.1223, 0.625, 0.1286], ["Ge", 0.3778, 0.875, 0.1286], ["Si", 0.6223, 0.125, 0.1286], ["Ge", 0.8778, 0.375, 0.1286], ["Si", 0.6223, 0.625, 0.1286], ["Ge", 0.8778, 0.875, 0.1286], ["Si", 0.007, 0.9968, 0.0849], ["Ge", 0.2419, 0.2521, 0.0871], ["Si", 0.9974, 0.5058, 0.084], ["Ge", 0.2478, 0.7437, 0.0848], ["Si", 0.5043, 0.0023, 0.0868], ["Ge", 0.7498, 0.2437, 0.0857], ["Si", 0.5084, 0.4976, 0.0853], ["Ge", 0.7468, 0.7467, 0.0835], ["Si", 0.125, 0.3841, 0.044], ["Ge", 0.3682, 0.12, 0.0471], ["Si", 0.1099, 0.8557, 0.0404], ["Ge", 0.3921, 0.6289, 0.0431], ["Si", 0.6151, 0.356, 0.0421], ["Ge", 0.8906, 0.1304, 0.0428], ["Si", 0.6245, 0.8824, 0.0428], ["Ge", 0.8667, 0.6174, 0.0352], ["Si", 0.0014, 0.272, 0.0008], ["Ge", 0.2633, 0.9674, 0.0067], ["Si", 0.9659, 0.7625, 0.9922], ["Ge", 0.2768, 0.4862, 0.0031], ["Si", 0.462, 0.2562, 0.0022], ["Ge", 0.7755, 0.9895, 0.0012], ["Si", 0.4904, 0.7769, 0.0008], ["Ge", 0.7581, 0.4455, 0.9942], ["O", 0.1285, 0.1065, 0.4449], ["O", 0.1308, 0.5641, 0.6039], ["O", 0.0105, 0.0365, 0.9059], ["Al", 0.7064, 0.9679, 0.7785], ["Mg", 0.3304, 0.643, 0.7529], ["O", 0.1733, 0.7022, 0.7701], ["O", 0.8608, 0.4773, 0.6714], ["O", 0.7516, 0.2804, 0.723], ["Al", 0.8994, 0.3373, 0.5046], ["O", 0.4539, 0.9762, 0.6755], ["Al", 0.8759, 0.3445, 0.6996], ["Mg", 0.2198, 0.1327, 0.7306], ["O", 0.7265, 0.8303, 0.5625], ["O", 0.3893, 0.6618, 0.8874], ["Mg", 0.1585, 0.6989, 0.65], ["O", 0.5842, 0.9909, 0.6001], ["Al", 0.4621, 0.1794, 0.7828], ["Mg", 0.3137, 0.9482, 0.5046], ["O", 0.4724, 0.9522, 0.8953], ["Al", 0.8527, 0.083, 0.9108], ["O", 0.923, 0.2116, 0.6746], ["O", 0.0078, 0.3462, 0.8949], ["O", 0.4013, 0.1665, 0.6096], ["Al", 0.5117, 0.0802, 0.6371], ["O", 0.5959, 0.5338, 0.6577], ["O", 0.6055, 0.4929, 0.8631], ["O", 0.5467, 0.1898, 0.876], ["O", 0.3954, 0.518, 0.6158], ["Mg", 0.8361, 0.9131, 0.5065], ["Mg", 0.9445, 0.863, 0.6692], ["O", 0.2921, 0.5927, 0.5352], ["O", 0.7402, 0.6255, 0.7249], ["O", 0.626, 0.6203, 0.4404], ["O", 0.6196, 0.9685, 0.8268], ["O", 0.0159, 0.7166, 0.5399], ["Mg", 0.0949, 0.19, 0.6607], ["Al", 0.0886, 0.7744, 0.7313], ["Al", 0.9784, 0.9182, 0.866], ["O", 0.1733, 0.2976, 0.7045], ["Al", 0.2959, 0.9347, 0.6703], ["Mg", 0.6285, 0.8863, 0.6815], ["O", 0.4357, 0.579, 0.8028], ["Mg", 0.3469, 0.2772, 0.8579], ["Al", 0.5069, 0.4187, 0.633], ["O", 0.7144, 0.4003, 0.9431], ["Al", 0.7981, 0.1186, 0.654], ["O", 0.2496, 0.2991, 0.474], ["O", 0.4439, 0.5136, 0.4728], ["O", 0.7759, 0.3287, 0.8069], ["O", 0.2846, 0.3634, 0.5546], ["O", 0.7519, 0.0699, 0.9534], ["O", 0.8755, 0.874, 0.9818], ["O", 0.0343, 0.7934, 0.6154], ["O", 0.2449, 0.1521, 0.8896], ["Mg", 0.747, 0.0056, 0.5767], ["O", 0.1365, 0.6091, 0.4502], ["Al", 0.8661, 0.3727, 0.9161], ["O", 0.8348, 0.0738, 0.7749], ["O", 0.6217, 0.3778, 0.5999], ["O", 0.0924, 0.1513, 0.7704], ["Mg", 0.1615, 0.1309, 0.8309], ["O", 0.353, 0.4413, 0.8783], ["Mg", 0.0443, 0.6633, 0.8093], ["O", 0.044, 0.9874, 0.8235], ["O", 0.3716, 0.3619, 0.9875], ["Mg", 0.1698, 0.7002, 0.5094], ["O", 0.3834, 0.8722, 0.9882], ["Mg", 0.7514, 0.5017, 0.6242], ["Al", 0.2648, 0.093, 0.5945], ["Mg", 0.4667, 0.6399, 0.5227], ["O", 0.01, 0.6893, 0.6884], ["O", 0.9816, 0.4374, 0.4727], ["Al", 0.4591, 0.6567, 0.6488], ["Al", 0.1364, 0.1153, 0.9275], ["O", 0.8443, 0.1336, 0.6018], ["O", 0.2027, 0.06, 0.6788], ["O", 0.7878, 0.2637, 0.4717], ["Al", 0.7544, 0.2121, 0.7705], ["O", 0.0095, 0.4797, 0.8149], ["Al", 0.0899, 0.4134, 0.8568], ["Al", 0.7197, 0.8671, 0.8521], ["O", 0.9051, 0.3645, 0.9769], ["O", 0.7369, 0.0555, 0.5199], ["O", 0.6383, 0.1538, 0.6616], ["Mg", 0.3051, 0.446, 0.4983], ["Al", 0.3236, 0.8186, 0.5855], ["Al", 0.7282, 0.5937, 0.8628], ["O", 0.5541, 0.7269, 0.9609], ["Mg", 0.7612, 0.6655, 0.5404], ["O", 0.7771, 0.5909, 0.8093], ["O", 0.6229, 0.1333, 0.4446], ["O", 0.2382, 0.5501, 0.9562], ["O", 0.1823, 0.3142, 0.8268], ["Al", 0.4501, 0.4443, 0.7758], ["O", 0.2887, 0.103, 0.5397], ["Al", 0.6706, 0.1758, 0.498], ["Mg", 0.4211, 0.2321, 0.5528], ["O", 0.9537, 0.9442, 0.4642], ["Al", 0.2764, 0.5585, 0.9051], ["O", 0.8006, 0.3999, 0.5383], ["O", 0.8592, 0.5438, 0.8933], ["Al", 0.6483, 0.4082, 0.547], ["Mg", 0.1747, 0.236, 0.5248], ["Al", 0.9746, 0.1301, 0.5712], ["Al", 0.9914, 0.0242, 0.7727], ["Al", 0.3257, 0.3385, 0.7087], ["Mg", 0.5054, 0.7809, 0.9072], ["Al", 0.5962, 0.5651, 0.7113], ["O", 0.6114, 0.5621, 0.541], ["O", 0.6826, 0.8569, 0.7406], ["O", 0.571, 0.7658, 0.6361], ["O", 0.0721, 0.2007, 0.9661], ["O", 0.7783, 0.7562, 0.4845], ["Al", 0.7803, 0.7276, 0.7678], ["Mg", 0.3881, 0.0698, 0.9287], ["Al", 0.8631, 0.4603, 0.7939], ["O", 0.5653, 0.4341, 0.7397], ["Mg", 0.116, 0.351, 0.7675], ["O", 0.4433, 0.3362, 0.673], ["Al", 0.9944, 0.6391, 0.9002], ["O", 0.8486, 0.6039, 0.5908], ["Mg", 0.6444, 0.2163, 0.9297], ["O", 0.2888, 0.9485, 0.6143], ["O", 0.1285, 0.5605, 0.8808], ["O", 0.5719, 0.2772, 0.5233], ["Al", 0.5051, 0.0463, 0.8544], ["O", 0.3236, 0.7255, 0.6287], ["O", 0.007, 0.7004, 0.9497], ["O", 0.9664, 0.9777, 0.5537], ["O", 0.801, 0.2291, 0.898], ["O", 0.6634, 0.7368, 0.874], ["O", 0.4567, 0.7969, 0.5569], ["O", 0.3805, 0.2097, 0.7384], ["O", 0.9354, 0.6845, 0.7591], ["O", 0.8239, 0.9559, 0.8785], ["O", 0.6112, 0.1361, 0.769], ["Mg", 0.6283, 0.3239, 0.8451], ["O", 0.4998, 0.1783, 0.9619], ["Al", 0.9964, 0.6427, 0.5887], ["O", 0.2136, 0.8142, 0.6951], ["O", 0.998, 0.235, 0.5301], ["O", 0.7968, 0.8439, 0.8058], ["Al", 0.587, 0.8361, 0.5873], ["O", 0.4732, 0.321, 0.809], ["O", 0.9947, 0.7595, 0.8636], ["Al", 0.456, 0.5485, 0.8562], ["O", 0.4576, 0.6502, 0.7059], ["O", 0.7996, 0.9604, 0.6633], ["Al", 0.0557, 0.8553, 0.5648], ["O", 0.456, 0.9915, 0.4742], ["O", 0.9352, 0.434, 0.7428], ["O", 0.2367, 0.024, 0.9562], ["Mg", 0.5825, 0.2664, 0.706], ["Al", 0.2682, 0.5074, 0.5816], ["O", 0.3868, 0.0952, 0.8199], ["O", 0.2699, 0.7991, 0.4715], ["O", 0.3128, 0.4524, 0.7468], ["O", 0.2095, 0.8482, 0.5483], ["O", 0.0096, 0.9149, 0.7334], ["Al", 0.9015, 0.5857, 0.7123], ["O", 0.1145, 0.1501, 0.6002]]}, "definitions": "The barrier for holes is the channel's valence edge less the insulator's, and that for electrons is the insulator's conduction edge less the channel's. By our own rule, the glass's valence edge passes over one filled level for every 20 anions, which in oxides usually puts it 0.2 to 0.7 eV under the highest, and with nitrogen can put it further. Its conduction edge passes over up to as many empty levels that are spread over fewer than ten atoms.", "run_times": ["r²SCAN and HSE06 on the channel's crystal in our DFT code (8 atoms): 40 s on 16 vCPUs (AMD EPYC).", "melt, quench and vibrations of the glass with PET-MAD, 6 runs (131 atoms): 1,795 to 3,274 s each on 4 vCPUs (AMD EPYC, Intel Xeon).", "r²SCAN relaxation of the glass in our DFT code, 6 runs (131 atoms): 74 to 202 s each on 16 vCPUs (AMD EPYC, Intel Xeon).", "levels of the glass in our DFT code, once with HSE06 and twice with dielectric-dependent PBE0, 6 runs (131 atoms): 227 to 406 s each on 16 vCPUs (AMD EPYC).", "melt and quench of the insulator on the channel with PET-MAD, 10 runs (249 atoms): 573 to 1,415 s each on 16 vCPUs (AMD EPYC, Intel Xeon).", "r²SCAN relaxation of the stack in our DFT code, 10 runs (249 atoms): 131 to 467 s each on 16 vCPUs (AMD EPYC, Intel Xeon)."]}